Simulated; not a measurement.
{"formula": "TlCaBrCl2", "space_group": "Cmcm", "property": "electric field gradients and quadrupole couplings", "method": {"name": "r²SCAN+rVV10", "program": "dft", "known_error": "In our tests on 74 crystals, 83 quadrupole couplings of various elements lay typically 10% from the measured ones, and within 25% four times in five, though small ones can be far off."}, "notes": ["The gradients are for atoms at rest. Vzz is the tensor's principal value of largest size. A coupling is the size of eQVzz/h, for the isotope's tabulated quadrupole moment Q (Stone, IAEA, INDC(NDS)-0833, 2021).", "Spin–orbit coupling is left out, which can move the gradients at and beside Tl. In our tests it moved some heavy elements' by next to nothing, and Bi's in Bi₂Se₃ by over half.", "We haven't compared a gradient at Tl with measurement, so the known error doesn't cover it.", "The remaining notes are on the crystal's structure and ground state.", "Without spin–orbit coupling, the gap in r²SCAN+rVV10 of a halide of Tl or Pb is typically about 10% too narrow.", "With spin–orbit coupling a gap in r²SCAN+rVV10 is usually too narrow, so it needn't be nearer the real one than the gap without."], "caution": "Some of these results are doubtful; see the notes after them.", "structure": {"cell": {"a": 4.049, "b": 13.002, "c": 10.94}, "sites": [["Tl", "4c", 0, 0.243, 0.25], ["Ca", "4a", 0, 0, 0], ["Br", "4c", 0, 0.9373, 0.25], ["Cl", "8f", 0, 0.3635, 0.5431]], "relaxed_in": "r²SCAN+rVV10", "starting_structure": "a calculated one, made by putting other elements into a structure from the Materials Project or the Crystallography Open Database and relaxing it with the learned potential PET-OMat"}, "values": {"sites": {"Tl": {"Vzz_1e21_V_per_m2": 4.4, "asymmetry": 0.83}, "Ca": {"Vzz_1e21_V_per_m2": -1.15, "asymmetry": 0.5, "isotope": "43Ca", "quadrupole_coupling_size_MHz": 1.14, "highest_NQR_line_MHz": 0.237}, "Br": {"Vzz_1e21_V_per_m2": -7.44, "asymmetry": 0.11, "isotope": "79Br", "quadrupole_coupling_size_MHz": 55.5, "highest_NQR_line_MHz": 27.8}, "Cl": {"Vzz_1e21_V_per_m2": -2.67, "asymmetry": 0.36, "Vzz_axis": "at 70° to its shortest bond (to Ca)", "isotope": "35Cl", "quadrupole_coupling_size_MHz": 5.27, "highest_NQR_line_MHz": 2.69}}}, "ground_state": {"method": "r²SCAN+rVV10", "program": "dft", "energy_above_hull_meV_per_atom": 21, "magnetic_order": "none"}, "notes_on_the_results": {"notes": ["By Löwdin's projections, Cl's p orbital along the axis of Vzz holds 1.87 electrons, and the two across it 1.82 each on average. These counts move charge from anions to cations, so they compare only between sites with like neighbours, and to about 0.03 electron. In our tests an imbalance of under 0.2 electron followed the gradient poorly.", "Where the asymmetry is near 1, Vzz's sign and axis say little."]}, "run_times": {"this_property": ["r²SCAN+rVV10 single point with electric field gradients (10 atoms, 162 k-points): 33 s on 4 vCPUs (Intel Xeon).", "r²SCAN+rVV10 single point (10 atoms, 162 k-points): 28 s on 4 vCPUs (Intel Xeon).", "Together these used 4.1 vCPU-minutes."]}}